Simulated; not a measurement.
{"formula": "La11Ag4Al9", "space_group": "Cmmm", "property": "relaxed structure and formation energy", "method": {"name": "r²SCAN", "program": "dft", "known_error": "On alloys and other crystals with few anions or none in our tests, it missed measured formation enthalpies by 0.05 eV per atom and volumes by 1.5% on average. Its competing phases and elements may have used any of our builds. Put on one zero, their energies agreed within 0.13 meV per atom in nine of ten, but about one magnetic run in fifty ended in another state."}, "notes": ["The hull is built from a list of measured and predicted phases of these elements, in the same method. Most of those were relaxed by a learned potential and then loosely by DFT, which in a few left the potential's cell as it was.", "In our tests the cohesive energies of 22 transition metals missed by 0.4 eV per atom on average, and a compound carries its elements' errors in proportion.", "The states at the Fermi level are averaged over about 0.1 eV.", "A label such as La1 counts that element's sites, in the structure's order.", "The formation energy is relative to double hcp La, fcc Ag and fcc Al.", "Our list of phases has no other structure of this formula, so none was compared."], "structure": {"cell": {"a": 14.794, "b": 22.253, "c": 3.893}, "sites": [["La", "2a", 0, 0, 0], ["La", "4g", 0.3011, 0, 0], ["La", "4i", 0, 0.1601, 0], ["La", "4i", 0, 0.3677, 0], ["La", "8p", 0.2282, 0.1799, 0], ["Ag", "8q", 0.1573, 0.3968, 0.5], ["Al", "2c", 0.5, 0, 0.5], ["Al", "8q", 0.0977, 0.2682, 0.5], ["Al", "8q", 0.1491, 0.0694, 0.5]], "relaxed_in": "r²SCAN", "before_relaxation": {"source": "a guess, made by putting other elements into a known structure and scaling its cell", "space_group": "Cmmm", "cell": {"a": 14.715, "b": 22.112, "c": 3.882}, "sites": [["La", "2a", 0, 0, 0], ["La", "4g", 0.3078, 0, 0], ["La", "4i", 0, 0.163, 0], ["La", "4i", 0, 0.3727, 0], ["La", "8p", 0.2335, 0.1775, 0], ["Ag", "8q", 0.1566, 0.3971, 0.5], ["Al", "2c", 0.5, 0, 0.5], ["Al", "8q", 0.0988, 0.2697, 0.5], ["Al", "8q", 0.1523, 0.0689, 0.5]]}}, "values": {"formation_energy_eV_per_atom": -0.355, "energy_above_hull_meV_per_atom": 71, "cohesive_energy_eV_per_atom": 3.98, "band_gap_eV": 0.0, "states_at_fermi_level_per_eV_per_atom": 0.58, "unenhanced_sommerfeld_coefficient_mJ_per_K2_per_mol_of_atoms": 1.36, "density_g_per_cm3": 5.71, "volume_Å3_per_atom": 26.7, "magnetic_order": "none", "dimensions_of_bonding": 3, "is_polar": false, "nearest_neighbours_Å": {"Al–Al": 2.89, "Ag–Al": 2.96, "La–Ag": 3.07, "La–La": 3.18, "La–Al": 3.28}, "neighbours": {"La1": "8 Al at 3.32 Å and 4 La (2 at 3.56 and 2 at 3.89 Å)", "La2": "4 Ag at 3.07 Å, 6 Al (4 at 3.35 and 2 at 3.53 Å) and 2 La at 3.89 Å", "La3": "5 La (2 at 3.40, 1 at 3.56 and 2 at 3.89 Å) and 8 Al (4 at 3.41 and 4 at 3.57 Å)", "La4": "4 Ag at 3.10 Å, 6 Al (4 at 3.28 and 2 at 3.53 Å) and 2 La at 3.89 Å", "La5": "2 Ag at 3.09 Å, 4 La (1 at 3.18, 1 at 3.40 and 2 at 3.89 Å) and 6 Al (2 at 3.35, 2 at 3.37 and 2 at 3.43 Å)", "Ag": "3 Al (1 at 2.96, 1 at 2.99 and 1 at 3.27 Å) and 6 La (2 at 3.07, 2 at 3.09 and 2 at 3.10 Å)", "Al1": "4 Ag at 3.27 Å and 8 La at 3.53 Å", "Al2 and Al3": "1 Al at 2.89 to 3.09 Å, 1 Ag at 2.96 to 2.99 Å and 8 La at 3.28 to 3.57 Å"}, "shortest_distances_of_other_pairs_Å": {"Ag–Ag": 3.89}, "lowest_mixture_of_other_formulas": [{"formula": "LaAl", "space_group": "Cmcm", "share_of_atoms": 0.583, "formation_energy_eV_per_atom": -0.466, "structure_is_from": "the Materials Project"}, {"formula": "LaAgAl", "space_group": "Imm2", "share_of_atoms": 0.25, "formation_energy_eV_per_atom": -0.439, "structure_is_by_analogy": true}, {"formula": "LaAg", "space_group": "Pnma", "share_of_atoms": 0.167, "formation_energy_eV_per_atom": -0.268, "structure_is_by_analogy": true}], "energy_above_that_mixture_meV_per_atom": 71}, "notes_on_the_results": {"notes": ["DFT reaches this structure both by itself and after a learned potential has taken the relaxation's first steps. No distortion of lower symmetry was looked for, except any that an order of spins or orbitals brings, so the crystal may be unstable against one.", "No lower state came from starting with parallel spins."]}, "run_times": {"relaxation_and_ground_state": ["The learned potential PET-MAD, first guess at the structure, which DFT may not use (24 atoms): 16 s on 4 vCPUs (AMD EPYC).", "r²SCAN single point, 2 runs (24 atoms, 18 k-points, spin-polarised): 63 to 95 s each on 4 vCPUs (Intel Xeon).", "r²SCAN single point, 4 runs (24 atoms): from 12 s (90 k-points, light settings) to 42 s (90 k-points, spin-polarised, light settings) on 16 vCPUs, summing to 1.8 min.", "r²SCAN relaxation, 2 runs (24 atoms): 10 s (24 k-points, 4 steps) and 18 s (64 k-points, 6 steps) on 16 vCPUs (AMD EPYC).", "r²SCAN single point with band energies (24 atoms, 90 k-points, bands at 94 k-points): 77 s on 16 vCPUs (Intel Xeon).", "Together these used 69 vCPU-minutes."]}}